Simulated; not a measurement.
{"formula": "CuScSb2S5", "space_group": "Cmc2_1", "property": "point defect", "of": {"defect": "Cu on Sc's site"}, "method": {"name": "HSE06 supercell at one k-point, with the atoms held where r²SCAN+rVV10 left them after a search in PBEsol, and corrected for its size", "program": "VASP 6.6.1, with our DFT code for the band gap and the permittivities, and pydefect 0.10.1 for the correction"}, "notes": ["Charges from 0 to −4 were calculated, in a supercell of 54 atoms whose images lie 10.6 Å apart. There, at one mean-value k-point, away from Γ, VASP relaxed 20 defect structures with PBEsol, and then, with r²SCAN+rVV10, the best at each charge that the defect held. A relaxation stops, often at its first step in the second functional, once it is predicted to gain under 4 meV more in the first or 8 meV in the second, and that gain is counted. One that runs out of steps may have up to 50 meV left. The size correction (after Kumagai and Oba) uses a static permittivity of 13 to 40 by axis.", "Each charge's spin was chosen at a k-point that splits degenerate levels, and in PBEsol unless another came close there, so a higher one may be the true one. Only the nearest neighbours are listed, so longer bonds may be left out.", "The remaining notes are on the crystal's structure and ground state.", "r²SCAN+rVV10 puts Cu's and Ag's filled d levels too high, so such a compound's gap is typically 0.6 to 1.1 eV too narrow, and can close."], "caution": "Some of these results are doubtful; see the notes after them.", "values": {"host_band_gap_eV": 1.58, "stable_charges": [0, -1, -2, -4], "further_charges_may_be_stable": true, "transition_levels": [{"charges": "0/-1", "above_valence_band_eV": null, "below_conduction_band_eV": null}, {"charges": "-1/-2", "above_valence_band_eV": 0.59, "below_conduction_band_eV": 0.98}, {"charges": "-2/-4", "above_valence_band_eV": 1.54, "below_conduction_band_eV": 0.03}]}, "structure": {"cell": {"a": 3.777, "b": 17.925, "c": 11.718}, "sites": [["Cu", "4a", 0, 0.0737, 0], ["Sc", "4a", 0, 0.2997, 0.4495], ["Sb", "4a", 0, 0.3491, 0.7845], ["Sb", "4a", 0, 0.4123, 0.1866], ["S", "4a", 0, 0.0058, 0.163], ["S", "4a", 0, 0.1524, 0.4346], ["S", "4a", 0, 0.189, 0.0922], ["S", "4a", 0, 0.2115, 0.795], ["S", "4a", 0, 0.4412, 0.395]], "relaxed_in": "r²SCAN+rVV10", "starting_structure": "a calculated one from the Alexandria database"}, "ground_state": {"method": "r²SCAN+rVV10", "program": "our DFT code", "energy_above_hull_meV_per_atom": 16, "magnetic_order": "none"}, "notes_on_the_results": {"notes": ["VASP then ran HSE06 on five of the defect's structures and on the perfect cell, with the atoms held. Those are the states that were stable in r²SCAN or might become so, with any other spin that lay lowest in PBEsol but that neither of the two could hold, and the hybrid hasn't tested any other charge. The valence-band top is the perfect cell's highest level, moved by r²SCAN's step from its k-point to the true top, and the gap of 1.6 eV is HSE06's by our DFT code. These values leave out spin–orbit coupling, which narrows the ground state's gap by 0.02 eV.", "As the Fermi level rises through the gap, the defect's charge goes from 0 to −1, then −2, then −4. (0/−1) isn't settled: at a charge of 0, a further hole may well be held like the one before it, but this method can't show by how much. (−1/−2) lies 0.59 eV above the valence-band top and 0.98 eV below the conduction-band bottom. (−2/−4) lies 1.54 eV above the valence-band top and 0.03 eV below the conduction-band bottom. It takes more than one electron at once (negative U), and there the charge −3 lies 0.42 eV higher. It isn't known whether the defect can turn positive.", "Counting from the valence-band top, the study from r²SCAN+rVV10's energies, in the same gap, has (0/−1) at 0.32 eV; (−1/−2) at 0.64 eV.", "At a charge of −2, it has 3 S at 2.21 to 2.27 Å, where Sc had 6 S at 2.53 to 2.65 Å and 2 Cu at 3.01 Å (of which 2 Cu are now 3.55 Å away and 3 S are now 3.47 to 4.09 Å away), and lies 1.3 Å off the site. At a charge of −1, with one unpaired electron and 53% of the atoms' spin on one Cu, it has 6 S at 2.41 to 2.92 Å and 2 Cu at 3.02 to 3.15 Å, where Sc had 6 S at 2.53 to 2.65 Å and 2 Cu at 3.01 Å. At a charge of −4, it has 3 S at 2.23 to 2.33 Å and 1 Cu at 2.89 Å, where Sc had 6 S at 2.53 to 2.65 Å and 2 Cu at 3.01 Å (of which 1 Cu is now 3.78 Å away and 3 S are now 3.05 to 3.50 Å away), and lies 0.9 Å off the site, and one Sb atom has moved 0.7 Å towards the defect's site.", "At a charge of −4 at least one starting structure didn't settle, or rearranged the whole cell, and is left out. Where Cu has a partly filled d or f shell, its levels are less sure, since its structures and spins come from semilocal functionals, and a hybrid too can misplace such a shell. That near the conduction-band bottom, and at so high a charge, (−2/−4) may not lie in the gap at all, given the error of the correction for the cell's size. Not every starting structure settled in the search for a distortion that traps a hole at a charge of −4, so a lower state at a charge of −3 may have been missed.", "These further numbers aren't settled. By HSE06's own states, at 0, −1, −2, −3 and −4, (0/−1) lies 0.13 eV inside the valence band."], "on_the_method": {"known_error": "This sort of defect wasn't checked systematically, but donors' levels deeper than 0.1 eV were 0.3 eV from measured ones on average, and anion vacancies' 0.5 eV."}}, "run_times": {"this_property": ["Our DFT code, r²SCAN single point, 2 runs (18 atoms): 16 s (24 k-points) and 47 s (120 k-points) on 4 vCPUs (AMD EPYC).", "Our DFT code, r²SCAN single point with band energies, 2 runs (18 atoms, 81 k-points): 16 s (bands at 16 k-points) and 26 s (bands at 86 k-points) on 16 vCPUs (AMD EPYC).", "Our DFT code, HSE06 single point with band energies (18 atoms, 60 k-points, bands at 2 k-points): 2.4 min on 32 vCPUs (Intel Xeon).", "Our DFT code, r²SCAN single point with band energies (18 atoms, 81 k-points, bands at 4 k-points): 25 s on 4 vCPUs (Intel Xeon).", "Our DFT code, r²SCAN DFPT Γ-point phonons, permittivity and Born charges with their ground state (18 atoms, 81 k-points, further k-points of its own for the field's response): 2.3 min on 16 vCPUs (Intel Xeon).", "pydefect, finite-size charge corrections, 24 runs: 2 to 4 s each on 4 vCPUs, summing to 57 s.", "Its runs, timed or not, include those on the perfect crystal, and the semilocal search for the defect's structures."]}}